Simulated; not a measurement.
{"formula": "La6P3TeSe2", "space_group": "C2/m", "property": "Bader charges", "method": {"name": "r²SCAN+rVV10, with Bader's analysis of the density", "program": "our DFT code", "known_error": "In our tests on over 100 crystals, our DFT code's and VASP's mean charges of an element differed by 0.01 e in the median, and by about 0.3 e at most, in perchlorates, where our DFT code's match a calculation with all the electrons."}, "notes": ["A Bader charge is not an oxidation state: in a salt it's usually smaller, and in an alloy it also counts how the atoms share the space.", "Our own script averages the atoms' charges, and gives any maximum of the density on a bond between two like atoms of a non-metal or metalloid to those atoms.", "Electrons between the atoms, as in an electride, count as an atom's unless the density has a maximum there.", "The values leave out spin–orbit coupling."], "values": {"mean_charges_e": {"La": 1.62, "P": -1.86, "Te": -1.33, "Se": -1.42}, "mean_basin_volumes_Å3": {"La": 23.1, "P": 32.5, "Te": 40.1, "Se": 34.6}}, "structure": {"cell": {"a": 18.98, "b": 4.301, "c": 8.736, "beta": 104.36}, "sites": [["La", "4i", 0.163, 0, 0.092], ["La", "4i", 0.1743, 0, 0.5761], ["La", "4i", 0.4968, 0, 0.7702], ["P", "2a", 0, 0, 0], ["P", "4i", 0.3342, 0, 0.6681], ["Te", "2c", 0, 0, 0.5], ["Se", "4i", 0.3324, 0, 0.1659]], "relaxed_in": "r²SCAN+rVV10", "starting_structure": "a calculated one from the Alexandria database"}, "ground_state": {"method": "r²SCAN+rVV10", "program": "our DFT code", "energy_above_hull_meV_per_atom": 11, "magnetic_order": "none"}, "run_times": {"this_property": ["Our DFT code, r²SCAN+rVV10 single point with Bader charges (12 atoms, 288 k-points): 26 s on 16 vCPUs (AMD EPYC)."]}}